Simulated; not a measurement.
{"formula": "MgGa2SnN4", "space_group": "I-42m", "property": "barrier to an ion's migration", "of": {"ion": "Mg", "charge": 2, "mechanism": "vacancy", "path": "the easiest"}, "method": {"name": "HSE06 in a supercell, on paths from nudged elastic bands in the learned potential PET-MAD", "program": "The DFT code, with UPET 0.3.1 and ASE 3.30 for the paths", "known_error": ""}, "notes": ["The barrier is the least energy, above the lowest form of one isolated vacancy, at which the hops that were found join into an endless path. The energy to make the vacancy, its binding to other defects, and zero-point motion are left out.", "The supercell has 64 atoms and repeats every 9.3 Å, with the crystal's lattice held. The vacancy is made by removing Mg²⁺, against a uniform background charge, so no polaron goes with it. The lattice is r²SCAN's, and HSE06's own could give another barrier. The potential has no notion of charge, so its own energies may be those of another charge.", "The potential's own figures and the size corrections come from structures that the learned potential PET-MAD relaxed and DFT didn't. The potential was trained on r²SCAN, and has no notion of charge.", "Each energy has its own size correction, for the strain between the defect and its periodic copies, which the potential finds in a cell of 320 atoms. By a sum over point charges, the charge's interaction with its copies makes the barrier too high by about 2.8 eV divided by the static permittivity, which wasn't calculated.", "HSE06 samples the supercell's whole zone with one special k-point.", "The search follows a limited number of forms and hops, and can miss a lower path.", "Fixed settings of the search for hops, unless a run says otherwise: BFGS relaxes the defect's forms to 0.015 eV/Å or for 150 steps, whichever comes first. Each hop is first relaxed halfway along, in up to 5 of the roomiest ways past the atoms in between. Only hops that may bear on a barrier, and a few more, get a band, by one of those ways. Another way gets one only if its middle lies below that band's top, so a lower way can be missed. A band starts with 5 to 9 images between its ends, and has springs of 1 eV/Å² and the improved tangent. FIRE moves it to 0.3 eV/Å or for 25 steps, and then, with its top image climbing and looser limits for the others, to 0.04 eV/Å or for 80 steps. A band that passes a resting place is split there. A top image that hasn't settled is then moved on its own, by BFGS. A hop is given up if its ends relax to other places, if over 0.12 eV/Å is left on its top image, or if an atom jumps over 2.2 Å between images. In a larger cell BFGS relaxes each form and saddle to 0.01 eV/Å or for 110 steps, with a saddle kept from moving along its unstable mode, or along its band if none is found. It counts as lost there if its fastest atom's distance to one of its 4 nearest neighbours changes by over 0.3 Å. Any band still running 120 minutes into the search is stopped, and so is any relaxation at 180 minutes.", "Fixed settings of the denser bands in PET-MAD: up to 12 hops that still have no saddle, and may decide the easiest path or the barrier that was asked for, get such bands from two starts, and keep the lower. Those have 7 to 35 images between their ends, whatever number the run has set, and springs of 5 eV/Å². FIRE moves them whole for up to 250 steps, and only then do their top images climb, by BFGS. They are given up 220 minutes into the search, and in this potential the search's other two limits on time are 180 minutes longer than usual.", "Fixed settings of DFT's correction of a hop: it takes up to 10 quasi-Newton steps, which start from the potential's force constants and move no atom over 0.2 Å. They end once the next is predicted to change the energy by under 0.02 eV, or 0.06 after the last that is allowed, and that change is added. A saddle whose first forces reach 0.15 eV/Å (rms) is also tested by a step off it, if any step is left. HSE06 takes its own such steps after the semilocal functional's, from that one's geometry and force constants wherever it has settled the cell.", "The values leave out spin–orbit coupling.", "The remaining notes are on the crystal's structure and ground state.", "The gap in r²SCAN is typically 20 to 30% too narrow, by our tests."], "caution": "Some of these results are doubtful; see the notes after them.", "values": {"barrier_eV": 4.13, "path_crosses_the_crystal": "in the ab plane", "hops_calculated_in_DFT": [{"between": "two Mg sites", "length_Å": 4.64, "direction": "along a", "saddle_above_the_lowest_form_eV": 4.13}], "neighbours_of_the_moving_ion": {"at_the_limiting_saddle": "4 N at 2.03 Å and 2 Ga at 2.51 Å", "nearest_other_atom_there": "Sn at 2.58 Å", "nearest_N_there_had_they_not_moved": "2.03 to 2.09 Å", "nearest_N_when_it_is_on_its_lattice_site": "4 at 2.06 Å"}, "size_correction_in_the_barrier_eV": -0.14, "by_the_learned_potential_alone": {"barrier_eV": 4.41, "energies_along_the_limiting_hop_without_size_correction_eV": [0.0, 0.6, 2.4, 3.94, 4.46, 4.54, 4.48, 3.99, 2.41, 0.61, 0.0], "limiting_hop_bows_by_Å": 0.0}}, "structure": {"cell": {"a": 4.642, "c": 9.333}, "sites": [["Mg", "2a", 0, 0, 0], ["Ga", "4d", 0, 0.5, 0.25], ["Sn", "2b", 0, 0, 0.5], ["N", "8i", 0.2499, 0.2499, 0.1336]], "relaxed_in": "r²SCAN", "starting_structure": "a calculated one from the Alexandria database"}, "ground_state": {"method": "r²SCAN", "program": "dft", "energy_above_hull_meV_per_atom": 44, "magnetic_order": "none"}, "notes_on_the_results": {"notes": ["For comparison, r²SCAN by the DFT code puts the limiting saddle 4.13 eV above the same form of the vacancy, with the same correction for the cell's size, where HSE06 has 4.13.", "On the vacancy as r²SCAN had relaxed it, HSE06 found forces of 0.14 eV/Å (rms), and took 1 step, which moved atoms by up to 0.03 Å. On the saddle as r²SCAN had relaxed it, HSE06 found forces of 0.14 eV/Å (rms), and took 1 step, which moved atoms by up to 0.03 Å.", "Of 3 candidate hops, the potential has a finished band for each. With no correction for the cell's size, it has the limiting hop's top at 4.54 eV. The lowest hops that this calculation left to the potential are one of 6.57 Å along ⟨110⟩, with its top at 7.91 eV by a path that bows 2.4 Å; one of 5.71 Å along ⟨111⟩, at 7.95 eV.", "HSE06's barrier was sought only for the easiest path. In the semilocal functional, the easiest path takes 4.13 eV, and joining hops into one network in all three directions takes 7.66 eV, by a calculation that rests partly on structures which only the potential relaxed.", "The potential's own barrier is rough, as any over 3 eV is, since a potential learns few cells that are so squeezed.", "In the supercell the potential has 4.54 eV for the saddle that limits its own easiest path, and on the same structures, with no atom moved, a second potential, PET-OMat, has 4.27 eV."]}, "run_times": {"this_property": ["HSE06 single point, 5 runs: from 9 s (8 atoms, 75 k-points) to 30 s (63 atoms, 1 k-point, charged cell) on 16 vCPUs (AMD EPYC), summing to 2.0 min.", "The learned potential PET-MAD, relaxations and nudged elastic bands for a vacancy's hops, then single points of the smaller cell in PET-OMat (63 atoms, at least 3 paths, minima and saddles relaxed again with 319 atoms): 77 min on 16 vCPUs (AMD EPYC).", "The learned potential PET-MAD, finite-difference Hessian to precondition DFT's steps, 2 runs (63 atoms): 35 to 37 s each on 4 vCPUs (Intel Xeon).", "r²SCAN single point, 5 runs (63 atoms, 1 k-point, charged cell): 16 to 18 s each on 4 vCPUs (AMD EPYC), summing to 85 s.", "Together these used 21 vCPU-hours."]}}